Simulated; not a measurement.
{"fragment": "HI", "formula": "HI", "face": "ZrSi₂(021)", "about": "Part of a network of reactions for the thermal atomic layer deposition of ZrSi2 on itself. The slab was cut from the crystal at rev-vdW-DF2's lattice (a = 3.698, b = 14.789, c = 3.674 Å), and is 8.9 Å thick, with its lowest 56% of atoms held and Si outermost. In rev-vdW-DF2 it had the lowest surface energy, by only 2.8%, of 36 endings of 9 low-index faces that aren't polar, each in its smallest cell, at chemical potentials midway between those of the film's equilibria with its two neighbouring solids. In rev-vdW-DF2's tests of this slab with Cl, CO and an adatom, a finer k-mesh than the energies' moved an energy of adsorption by up to 0.02 eV (1.3%), a wider cell (where the site was the same) by 0.03 eV (2.3%), and more held layers by 0.10 eV (7.1%), where the percentages are of those energies' mean size. By rev-vdW-DF2's static energies this ending would take up more Si even at the film's Si-poor limit, so a lone fragment here binds to a face that would probably be partly covered.", "method": "Plane-wave PAW DFT. rev-vdW-DF2 made the structures and vibrations, from starts that learned potentials proposed, and r²SCAN+rVV10, optB88-vdW and RPBE are single points on those structures. optB88-vdW is close kin to rev-vdW-DF2, so their agreement shows little, and RPBE has no dispersion, so it binds large fragments too weakly. A star marks what is adsorbed. Each fragment is alone in its cell on a clean face, where a film that grows is crowded and rough. Energies are electronic, with no zero-point energy unless they say so. The slab is Zr18Si36, with its lowest 30 atoms held, in a cell of 0.92 nm² by 25 Å, with a dipole correction. Its k-mesh is 2×2 shifted for structures and 3×3 for energies, which are extrapolated from a Gaussian smearing of 0.2 eV. Each energy had a search for lower electronic states. rev-vdW-DF2's also tested for a magnet, and the other methods have spin only where it found one. Free molecules and solids were relaxed in rev-vdW-DF2 too, in cells and meshes of their own, and each method has one cutoff for them and the slab. Atoms count as bonded within 1.22 times the sum of their covalent radii plus 0.1 Å, and hollows of different stacking aren't told apart. Wavenumbers are with the slab held still, so by the reduced mass the stretch of a bond to one of its atoms is too low, by up to about half where that atom is much the lighter.", "search": "The learned potential PET-MAD relaxed 32 starts, which were made by docking it at random sites. It then tried 16 changes to the lowest. Another learned potential relaxed 48 more starts. DFT relaxed 4 of the proposed structures.", "known_errors": ["Against 9 binding energies of H, O and small molecules on Ru, Rh and Ir, derived from measurements, the mean absolute error was 0.33 eV (29% of the mean size) in rev-vdW-DF2, 0.49 (43%) in r²SCAN+rVV10, 0.33 (29%) in optB88-vdW and 0.29 (25%) in RPBE. In rev-vdW-DF2, all of them were too strong. RPBE's error is mostly that of NH₃ and two alkanes, which it binds too weakly or not at all. In rev-vdW-DF2, 7 differences between them of over 0.2 eV (0.61 on average) were 25% off, and 100% had the right sign. So rev-vdW-DF2 missed our pass mark (0.2 eV and 25%, with differences under 50% off and 85% right in sign). Trends between faces are barely tested. No measured case had a halogen, a precursor or a large ligand, or was on Mo or a compound.", "A random 75 early fragments were searched again, about three times as hard and from another seed. In rev-vdW-DF2 that found a state over 0.1 eV lower (3% of a mean formation energy) in 6 of them, by at most 0.8 eV. The larger ones among them had had about 50 to 65 starts on PET-MAD, where later ones have 112."], "first_starts_that_became_something_else_on_PET-MAD": {"H* + I*": 22}, "adsorption_energy_eV": {"reaction": "HI(g) → HI*", "rev-vdW-DF2": -0.49, "r²SCAN+rVV10": -0.47, "optB88-vdW": -0.5, "RPBE": 0.02, "range": "0.52 eV, 141% of their mean size (0.03 eV without RPBE)", "signs": "too near zero to tell"}, "desorption": {"about": "Whole, by detailed balance with an ideal gas, assuming that every collision sticks with no barrier, on 15 sites a nm². It may react sooner. The adsorbate's atoms vibrate harmonically on a rigid slab, with imaginary modes and those under 50 cm⁻¹ raised to that, which understates the entropy of what is loosely bound.", "°C": [200, 300, 400], "rev-vdW-DF2_zero_point_change_on_adsorbing_eV": 0.03, "free_energy_of_adsorption_at_10_Pa_eV": {"rev-vdW-DF2": [0.59, 0.81, 1.03], "r²SCAN+rVV10": [0.61, 0.83, 1.04], "optB88-vdW": [0.58, 0.8, 1.02]}, "log10_rate_constant_per_s": {"rev-vdW-DF2": [10.2, 11.0, 11.5], "r²SCAN+rVV10": [10.3, 11.1, 11.6], "optB88-vdW": [10.0, 10.8, 11.4], "range": [0.3, 0.3, 0.2]}, "unbound_at_this_structure_or_too_weakly_bound_for_a_rate_in": ["RPBE"]}, "in_rev-vdW-DF2": {"bonded": "I to 1 Zr", "bonds_to_the_slab_Å": {"I1–Zr(s)": [3.07]}, "own_bonds_Å": {"I1–H2": 1.69}, "bader_charge_e": -0.08, "bader_charges_e": {"I1": 0.03, "H2": -0.11}, "work_function_eV": {"clean": 4.95, "with_it": 4.62}, "d_band_centre_of_the_bonded_atoms_when_clean_eV": 1.3, "largest_move_of_a_slab_atom_Å": 0.14, "wavenumbers_cm-1": "28 48 72 296 443 1801", "poses_and_their_eV_above_it_on_the_structures_mesh": [["I to 1 Zr", 0.0], ["I to 1 Zr", 0.1], ["I to 1 Zr", 0.11]], "structure_Å": "I1 0.00 0.00 2.00; H2 -1.14 0.77 2.99; Zr(s) -0.68 0.45 -0.96"}, "run_times": ["a search for a fragment's poses with the learned potential PET-MAD (56 atoms): 112 s on 16 vCPUs (AMD EPYC).", "relaxations with a learned potential, and not DFT (56 atoms): 5 s on one shared H100.", "rev-vdW-DF2 relaxation of a slab, 5 runs (54 to 56 atoms): 18 to 112 s each on 16 vCPUs (AMD EPYC, Intel Xeon).", "rev-vdW-DF2 single point on a slab, with a search for lower electronic states, 3 runs (54 to 56 atoms): 11 to 238 s each on 16 vCPUs (AMD EPYC, Intel Xeon).", "r²SCAN+rVV10 single point on a slab, with a search for lower electronic states, 2 runs (54 to 56 atoms): 62 to 105 s each on 16 vCPUs (AMD EPYC, Intel Xeon).", "optB88-vdW single point on a slab, with a search for lower electronic states, 2 runs (54 to 56 atoms): 50 to 103 s each on 16 vCPUs (Intel Xeon).", "RPBE single point on a slab, with a search for lower electronic states, 2 runs (54 to 56 atoms): 15 to 16 s each on 16 vCPUs (AMD EPYC).", "rev-vdW-DF2 force constants of an adsorbate by finite differences in the DFT code (56 atoms): 89 s on 16 vCPUs (AMD EPYC)."]}